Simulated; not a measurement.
{"material": "amorphous SiO₂/largely crystalline HfO₂ with an oxide layer of 75% Ta and 25% Cs", "family": "dipole layers between amorphous silica and largely crystalline hafnia", "design": {"dopant": "Ta", "codopant": "Cs", "share": 25}, "added_cations_1e14_per_cm2": {"Cs": 1.81, "Ta": 5.44}, "method": "Learned potentials made this structure. NEP89 quenched the two films, and PET-MAD relaxed them, and then, with every mass set to 25 u, melted the middle of the stack at 5000 K, held it at 3200 K for 4.5 ps, cooled it to 1400 K in 9 ps and then to 100 K, and relaxed it. r²SCAN in our DFT code at 500 eV (PAW, Γ point, dipole correction) then relaxed it for up to 12 steps, towards 0.12 eV/Å. Atoms tagged 0 stayed where the potentials put them, and those tagged 2 moved as one body. The undoped stacks' and crystalline oxides' values were calculated beforehand in our DFT code, with the same PAW files. A threshold shift is the vacuum step of a blank, which is the same stack with a layer of HfO₂, less this stack's.", "check_against_measurements": {"summary": "This method missed its check against measured shifts twice. At first, against the stack with no layer, only three of La, Al, Y, Mg and Sc had the right sign, where four were asked. The blank was brought in after that, and Ti, Ta, Sr and three lanthanides were tried, the last with Y standing in for them in the melt. Differences between layers were then 0.32 V off (root mean square), where 0.25 was allowed and predicting no change gives 0.44. Against the blank, ten of the 11 shifts were too negative, and two of the three measured as positive weren't reproduced. The most negative shift was about twice the largest reported for it, and for the four new elements with negative measured shifts, differences were no better than predicting none. So the check supports a large change's direction, and not its size. Most measured doses are unknown, and two values are inferred from abstracts. The other elements, and the gap, thickness and energy, are unchecked.", "properties": {"threshold shift": {"bar": "missed, with differences between layers 0.32 V off, where 0.25 was allowed and predicting no change gives 0.44, and two of three measured positive shifts not reproduced", "least_change_taken_as_resolved": "0.75 V"}}}, "limits": "There is no silicon channel, gate metal or fixed charge, and the layer was put at the interface by hand. The potentials have no explicit long-range electrostatics. PET-MAD's energies favour large dipoles more than r²SCAN's do, so it probably exaggerates differences between layers. The slab's free faces can set its gap. The melt's height is fixed by an assumed volume for each oxide, which the added thickness mostly repeats.", "zero_of_the_shifts": "The blank only adds HfO₂ to HfO₂, which should shift nothing, yet its vacuum step lies 0.26 ± 0.05 V from that of the stack with no layer, for an unknown cause. So the zero of these shifts is unsure by about that much, and those from the blank were mostly more negative than the measured ones.", "cells": 128, "threshold_shift_V": {"mean": -0.837, "standard_error": 0.093}, "added_thickness_angstrom": {"mean": 3.446, "standard_error": 0.025}, "slab_gap_r2SCAN_plus_HSE06_opening_eV": {"mean": 4.502, "standard_error": 0.077}, "energy_per_cation_from_crystalline_oxide_eV": {"mean": -0.528, "standard_error": 0.034}, "single_cells_shifts_V": [-1.72, -0.97, -1.49, -0.98, -1.64, -0.83, -1.65, -0.5, -0.59, -1.08, -1.6, -1.39, -1.09, -0.76, -0.04, -1.15, -4.15, 1.2, -0.71, -0.66, -1.68, -1.14, 0.5, -0.69, -0.09, 1.0, 0.38, -0.73, -0.94, -3.17, 0.25, -1.09, -2.84, 0.17, -1.24, -1.12, -1.37, -0.67, -1.62, -3.36, -1.57, -0.11, -0.52, -1.31, -1.02, 0.47, -0.94, 1.21, -0.34, 1.81, -0.71, 0.16, -1.12, -0.91, -0.16, -1.76, -0.98, -2.19, -0.14, -1.31, -0.66, -0.93, 0.87, -0.59, -1.33, -1.69, 0.19, -1.51, -0.48, -1.07, -0.87, 1.63, 0.55, -0.84, -0.39, -1.65, -2.81, -0.76, 0.45, -0.42, -0.91, -1.45, -1.24, -0.06, 0.34, -0.01, -1.23, -0.48, -1.04, -0.35, -0.72, -1.6, -2.18, -2.14, 0.25, 0.72, -2.73, -2.05, -0.97, -2.81, -1.51, -1.66, -0.48, -1.18, 1.0, -2.72, 0.18, -0.29, -1.84, -1.74, 0.68, -1.06, -1.09, -1.72, 1.13, -0.64, -1.4, -1.93, 0.47, -1.7, 0.5, -1.87, 1.57, -2.01, -0.19, -0.7, -0.41, -0.84], "report": "Means over 128 cells, each ± its standard error. Of its oxygens, 49% also bind Si and 38% Hf. Its depths have a standard deviation of 1.6 Å.\nTa: effective coordination number 4.9, with Ta–O bonds of 1.93 Å. Of its oxygens, 21% also bind Si and 59% Hf. Its depths have a standard deviation of 1.7 Å.\nAgainst the stack with no layer, Si–O–Si bridges change by +1.0 ± 0.2 a cell, and oxygens on just one Si by −1.8 ± 0.3. Against the blank, whose HfO₂ itself opens about two bridges, they change by +3.0 ± 0.2 and −5.9 ± 0.3.\nCells with an O–O bond: 1.\nThickness added to the stack with no layer: +3.45 ± 0.02 Å. The melt was held 3.37 Å taller, by an assumed 46.4 Å³ for each added cation with its oxygen, so this thickness mostly repeats an input.\nGap of the whole slab: 4.50 ± 0.08 eV, against 5.09 in the blank. It is r²SCAN's mean of 3.46 eV, plus the 1.04 eV that HSE06 adds in 4 of the cells.\nIn r²SCAN the highest filled state lies 94% on O, with 38% in the two unmelted outer layers. In r²SCAN the lowest empty state lies 46% on Ta, 40% on O, 9% on Hf, with 13% in the two unmelted outer layers. A state's shares are as our DFT code divides it among the atoms, and another division would give other shares.\nEnergy to take in a cation from Cs₂O (space group 166, relaxed in r²SCAN in VASP) and Ta₂O₅ (space group 15, relaxed in r²SCAN in VASP): −0.53 ± 0.03 eV. It includes what the fast quench leaves in the glass.\nr²SCAN's root mean square force on the melted atoms was 0.27 eV/Å before it relaxed them. The largest force left in a cell has a median of 0.11 eV/Å, and is at most 2.67.", "run_times": ["melt and quench of 2 cells with the learned potential PET-MAD, 64 runs (168 atoms): 2,110 to 6,771 s each on 4 vCPUs (AMD EPYC, Intel Xeon).", "r²SCAN relaxation in our DFT code, 128 runs (168 atoms): 144 to 1,174 s each on 16 vCPUs (AMD EPYC, Intel Xeon).", "HSE06 single point in our DFT code, 4 runs (168 atoms): 467 to 1,101 s each on 16 vCPUs (AMD EPYC)."]}